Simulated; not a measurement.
{"formula": "Li2ClF", "space_group": "P4/nmm", "property": "relaxed structure and formation energy", "method": {"name": "r²SCAN", "program": "dft", "known_error": "On oxides and halides in our tests, it missed measured formation enthalpies by 0.07 eV per atom and volumes by 1% on average. Its competing phases and elements may have used any of our builds. Put on one zero, their energies agreed within 0.13 meV per atom in nine of ten, but about one magnetic run in fifty ended in another state."}, "notes": ["A learned potential took the relaxation's first steps, and DFT finished it. No distortion of lower symmetry was looked for, except any that an order of spins or orbitals brings, so the crystal may be unstable against one.", "The hull is built from a list of measured and predicted phases of these elements, in the same method. Most of those were relaxed by a learned potential and then loosely by DFT, which in a few left the potential's cell as it was.", "A label such as Li1 counts that element's sites, in the structure's order.", "The formation energy is relative to bcc Li, Cl₂ molecules and F₂ molecules.", "Our list of phases has no other structure of this formula, so none was compared.", "The gap of a halide in r²SCAN is typically 25 to 35% too narrow, by our tests."], "values": {"formation_energy_eV_per_atom": -2.593, "energy_above_hull_meV_per_atom": 28, "cohesive_energy_eV_per_atom": 3.93, "band_gap_eV": 7.39, "gap_is_direct": false, "least_direct_gap_eV": 7.45, "density_g_per_cm3": 2.23, "volume_Å3_per_atom": 12.71, "magnetic_order": "none", "dimensions_of_bonding": 3, "is_polar": false, "nearest_neighbours_Å": {"Li–F": 1.92, "Li–Cl": 2.53}, "neighbours": {"Li1": "4 F at 1.92 Å [LiF₄, with angles of 96 and 143°]", "Li2": "1 F at 1.98 Å and 5 Cl (1 at 2.53 and 4 at 2.57 Å) [LiFCl₅ octahedron]", "Cl": "5 Li (1 at 2.53 and 4 at 2.57 Å)", "F": "5 Li (4 at 1.92 and 1 at 1.98 Å)"}, "shortest_distances_of_other_pairs_Å": {"Li–Li": 2.57}, "lowest_mixture_of_other_formulas": [{"formula": "LiCl", "space_group": "Fm-3m", "share_of_atoms": 0.5, "formation_energy_eV_per_atom": -2.071, "structure_is_from": "the Materials Project"}, {"formula": "LiF", "space_group": "Fm-3m", "share_of_atoms": 0.5, "formation_energy_eV_per_atom": -3.171, "structure_is_from": "the Materials Project"}], "energy_above_that_mixture_meV_per_atom": 28}, "structure": {"origin_choice": 2, "cell": {"a": 3.641, "c": 7.669}, "sites": [["Li", "2a", 0.75, 0.25, 0], ["Li", "2c", 0.25, 0.25, 0.3367], ["Cl", "2c", 0.25, 0.25, 0.6663], ["F", "2c", 0.25, 0.25, 0.0791]], "relaxed_in": "r²SCAN", "before_relaxation": {"source": "a calculated one from the Alexandria database", "space_group": "P4/nmm", "origin_choice": 2, "cell": {"a": 3.696, "c": 7.785}, "sites": [["Li", "2a", 0.75, 0.25, 0], ["Li", "2c", 0.25, 0.25, 0.3407], ["Cl", "2c", 0.25, 0.25, 0.6639], ["F", "2c", 0.25, 0.25, 0.0809]]}}, "notes_on_the_results": {"notes": ["Through its 4 F, Li1 shares edges with 4 Li, and corners with 8 Li (Li–F–Li 108 to 143°). Through its 5 Cl and 1 F, Li2 shares edges with 8 Li, and corners with 8 Li (Li–F/Cl–Li 108 to 179°).", "The relaxed crystal is itself among the listed phases, one from Alexandria.", "No moments survive from a start with parallel spins.", "The band gap is indirect, from a point near k = (0.3, 0, 0.42) to Γ. The least direct gap lies at Γ. Here k is in the reciprocal axes of the conventional cell."]}, "run_times": {"relaxation_and_ground_state": ["The learned potential PET-MAD, first guess at the structure, which DFT may not use (8 atoms): 15 s on 4 vCPUs (AMD EPYC).", "r²SCAN single point, 2 runs (8 atoms): 7 s (384 k-points) and 8 s (100 k-points, spin-polarised) on 4 vCPUs (Intel Xeon).", "r²SCAN relaxation (8 atoms, 100 k-points, 6 steps): 7 s on 4 vCPUs (Intel Xeon).", "r²SCAN single point with band energies, 3 runs (8 atoms, 100 k-points): from 5 s (bands at 21 k-points) to 9 s (bands at 79 k-points) on 4 vCPUs (Intel Xeon), summing to 20 s.", "Together these used 3.8 vCPU-minutes."]}}